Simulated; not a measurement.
{"material": "amorphous As₄₂Ge₂₃Te₃₅", "nominal_atomic_percent": {"As": 42.0, "Ge": 23.0, "Te": 35.0}, "how_its_cells_were_made": "A learned potential (a NEP) cooled 6 melts of about 100 atoms (starting temperature 1200 K) at 0.7 K/ps, under 0.3 GPa, and another, PET-MAD, annealed them. VASP, in r²SCAN+rVV10 without spin, then relaxed each glass's atoms and volume at 0 K. The melts were cooled under a load, which was chosen to bring six trial glasses near their measured densities. So fast a quench leaves more disorder than a real glass has, and the composition may really crystallise or unmix.", "cell": "Number 1 of 6. One cell's values scatter about the glass's.", "atoms_in_the_cell": {"As": 42, "Ge": 23, "Te": 35}, "structure": {"method": "A learned potential's quench, last relaxed in r²SCAN+rVV10 by our DFT code.", "cubic_cell_side_angstrom": 14.379, "positions_angstrom": {"As": [[10.95, 9.09, 4.96], [9.85, 1.76, 12.22], [3.8, 13.98, 5.19], [0.26, 3.07, 8.09], [3.49, 0.43, 11.23], [9.7, 10.77, 8.41], [10.27, 2.35, 4.6], [11.91, 3.06, 11.7], [9.4, 4.74, 7.94], [12.15, 1.12, 10.1], [8.88, 4.56, 10.35], [12.48, 6.15, 6.47], [12.0, 7.27, 11.48], [11.8, 6.87, 4.2], [8.35, 2.94, 13.86], [9.3, 9.84, 3.26], [6.12, 0.23, 4.62], [4.48, 10.15, 6.57], [12.62, 0.13, 4.91], [2.16, 10.33, 7.41], [7.28, 9.89, 4.72], [1.94, 10.82, 3.58], [7.15, 5.41, 7.15], [12.21, 11.53, 2.1], [12.91, 10.44, 4.24], [8.65, 3.9, 3.5], [5.29, 0.93, 12.9], [2.26, 8.4, 3.4], [12.89, 9.19, 10.23], [3.99, 8.23, 1.54], [2.11, 5.27, 3.07], [5.46, 0.29, 2.18], [5.7, 5.28, 12.41], [10.0, 8.71, 11.34], [5.15, 2.49, 5.23], [13.65, 2.65, 13.53], [14.25, 5.09, 13.68], [0.25, 1.33, 9.9], [11.78, 3.08, 0.79], [8.23, 7.24, 5.96], [2.7, 8.73, 9.26], [7.03, 6.24, 10.56]], "Ge": [[4.44, 9.61, 12.34], [8.2, 7.38, 12.38], [1.42, 6.96, 8.12], [1.93, 11.65, 1.24], [2.3, 5.68, 13.44], [11.52, 0.69, 1.31], [0.02, 5.44, 1.73], [11.98, 12.26, 5.69], [4.21, 13.98, 7.68], [4.77, 2.58, 2.81], [3.6, 5.8, 1.23], [11.67, 7.6, 14.0], [13.17, 13.75, 2.59], [10.62, 14.28, 13.57], [4.04, 11.59, 4.61], [7.61, 0.72, 0.89], [9.49, 6.11, 4.13], [3.9, 8.09, 5.29], [7.3, 3.55, 5.53], [6.57, 11.42, 10.46], [6.47, 2.96, 12.19], [11.57, 11.23, 11.26], [0.29, 13.93, 8.14]], "Te": [[2.18, 2.69, 2.67], [6.11, 11.49, 2.99], [10.59, 10.07, 13.57], [7.46, 9.47, 8.73], [7.3, 2.57, 9.76], [14.11, 8.19, 6.54], [0.07, 5.26, 9.62], [3.8, 11.88, 13.75], [9.54, 5.53, 13.76], [5.85, 4.52, 1.47], [10.45, 7.17, 7.92], [3.41, 5.28, 11.1], [13.99, 10.84, 0.31], [0.93, 9.66, 10.99], [9.36, 12.14, 6.12], [9.47, 0.35, 2.95], [2.34, 8.42, 13.83], [8.75, 1.65, 6.65], [8.96, 7.58, 2.0], [13.02, 3.59, 3.04], [12.84, 12.07, 8.17], [6.59, 13.45, 8.67], [6.71, 9.01, 13.78], [0.75, 0.13, 5.64], [6.16, 7.51, 3.97], [9.11, 12.55, 10.32], [1.16, 14.12, 1.58], [2.88, 1.81, 13.36], [12.08, 2.66, 7.75], [13.73, 7.93, 1.53], [2.39, 12.47, 8.98], [8.47, 12.83, 14.05], [3.35, 5.92, 6.7], [12.82, 13.52, 12.37], [3.55, 1.89, 8.98]]}}, "density": {"method": "The volume that VASP's r²SCAN+rVV10 gave after the learned potential's quench.", "known_error": "It was about 4% under the measured density in 32 chalcogenide glasses and films.", "g_per_cm3": 5.19}, "thermal_conductivity": {"method": "Calculated by the harmonic theory of Allen and Feldman, in r²SCAN+rVV10 without spin, by our plane-wave PAW DFT code. That relaxed the cell's atoms again at its volume, to 0.003 eV/Å, and found its force constants by perturbation theory, at 300 eV and Γ. They were interpolated to 4×4×4 wavevectors. The long-ranged forces of the Born charges are left out in this cell, where the filled and empty levels at that k-point, which may be a defect's, lie within 0.5 eV, and the levels there are smeared by 0.05 eV. A mode's diffusivity sums its couplings to the others by the heat flux, and we gave that sum's delta function a Gaussian's standard deviation of 0.38 meV, which is four spacings of the lower half of the modes. The modes have Bose–Einstein statistics, and the structure is frozen at every temperature. Anharmonicity, the long free paths of sound waves, any electrons' heat and a film's interfaces are left out.", "known_error": "It usually reads low, and it failed its check on changes. For about 35 chalcogenide glasses and films at room temperature, it gave a median of about 0.75 of the measured value, and 0.6 to 1.15 for eight in ten. Most bulk selenides read about 0.7, as did Ge₂Sb₂Te₅, the best-measured film, while one laboratory's films and two Te-rich glasses mostly read high. It followed the changes among bulk Ge–Ga–Se glasses, but among like tellurides it did worse than assuming none. Other temperatures are unchecked, and many such glasses soften or crystallise below 600 K.", "at_300_k_w_per_m_k": 0.156, "along_x_y_and_z_at_300_k_w_per_m_k": [0.168, 0.165, 0.135], "by_temperature_w_per_m_k": {"100 K": 0.143, "150 K": 0.151, "200 K": 0.154, "250 K": 0.155, "300 K": 0.156, "400 K": 0.157, "500 K": 0.157, "600 K": 0.158}}, "run_times": ["r²SCAN+rVV10 relaxation, perturbation theory and Allen–Feldman sums in our DFT code (100 atoms): 1,039 s on 16 vCPUs (AMD EPYC)."]}